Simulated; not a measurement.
{"material": "amorphous SiO₂/largely crystalline HfO₂ with an oxide layer of 50% Al and 50% Lu", "family": "dipole layers between amorphous silica and largely crystalline hafnia", "design": {"dopant": "Al", "codopant": "Lu", "share": 50}, "added_cations_1e14_per_cm2": {"Al": 3.63, "Lu": 3.63}, "method": "Learned potentials made this structure. NEP89 quenched the two films, and PET-MAD relaxed them, and then, with every mass set to 25 u, melted the middle of the stack at 5000 K, held it at 3200 K for 4.5 ps, cooled it to 1400 K in 9 ps and then to 100 K, and relaxed it. r²SCAN at 500 eV (PAW, Γ point, dipole correction) then relaxed it for up to 12 steps, towards 0.12 eV/Å. Atoms tagged 0 stayed where the potentials put them, and those tagged 2 moved as one body. The undoped stacks' and crystalline oxides' values were calculated beforehand in the DFT code, with the same PAW files. A threshold shift is the vacuum step of a blank, which is the same stack with a layer of HfO₂, less this stack's.", "check_against_measurements": "This method missed its check: for six elements, differences between mean shifts were 0.32 V off, where 0.25 was allowed and predicting no change gives 0.44. That supports a large change's direction, and not its size. The other quantities are unchecked. Measured with Al alone, in other stacks: +40 mV for each 10¹⁴/cm² (Suarez-Segovia et al., IEEE Electron Device Letters), and +0.12 V for 0.56 nm of its oxide (Zheng et al., IEEE Transactions on Electron Devices, 2022). No measured shift was compared for Lu.", "limits": "There is no silicon channel, gate metal or fixed charge, and the layer was put at the interface by hand. The potentials have no explicit long-range electrostatics. PET-MAD's energies favour large dipoles more than r²SCAN's do, so it probably exaggerates differences between layers. The slab's free faces can set its gap. The melt's height is fixed by an assumed volume for each oxide, which the added thickness mostly repeats.", "note": "This is one small glass. Its step scatters from glass to glass by 0.6 to 1.2 V, depending on the layer, so only the mean of many is a prediction. A state's shares are as the DFT code divides it among the atoms, and another division would give other shares.", "zero_of_the_shifts": "The blank only adds HfO₂ to HfO₂, which should shift nothing, yet its vacuum step lies 0.26 ± 0.05 V from that of the stack with no layer, for an unknown cause. So the zero of these shifts is unsure by about that much, and those from the blank were mostly more negative than the measured ones. This layer's mean shift is negative from the blank and positive from the stack with no layer, so the calculation doesn't show which way it moves a threshold.", "threshold_shift_of_all_cells_V": {"mean": -0.135, "standard_error": 0.084, "cells": 128, "mean_from_the_stack_with_no_layer": 0.13}, "r2SCAN": {"vacuum_step_hafnia_less_silica_eV": 0.736, "slab_gap_eV": 3.471, "highest_filled_state_shares": {"O": 0.95, "Si": 0.0, "Hf": 0.05, "Al": 0.0, "Lu": 0.0}, "lowest_empty_state_shares": {"O": 0.68, "Si": 0.3, "Hf": 0.0, "Al": 0.01, "Lu": 0.01}, "threshold_shift_V": -1.704, "largest_force_left_eV_per_angstrom": 0.102, "dopants": {"Al": {"effective_coordination_number": 3.86, "oxygen_bond_angstrom": 1.752, "share_of_its_oxygens_on_Si": 0.57, "share_of_its_oxygens_on_Hf": 0.43}, "Lu": {"effective_coordination_number": 4.52, "oxygen_bond_angstrom": 2.169, "share_of_its_oxygens_on_Si": 0.4, "share_of_its_oxygens_on_Hf": 0.67}}, "Si_O_Si_bridges": 41, "oxygens_on_one_Si": 14, "O_O_bonds": 0}, "structure_from_the_learned_potentials": {"cell_angstrom": [10.5, 10.5, 29.0], "elements": "O O O Si O O Si O O Si Si Si O O Si Si O Si O Si O Si Si Si O O Si O Si O O O Si Si O O Si O O Si O O Si O O O O O O O O O O Si O Si Si O O Si O O O O O O O O Si O O O O Hf Hf O O O O O O O O Hf Hf O O Hf O O O Hf O O O O Hf Hf O O O O Hf O Hf O O O Hf O Hf Hf O O O O O Hf Hf Hf O O O Hf Hf O O Hf O Hf O O O Hf O Hf O O O O Hf O Hf O Al O O Lu Al O O Al O O Lu Lu O O O Lu Al O O O", "tags": "01101111001111000100001000001101110101111011110100001100111001111000101021211221222121121211111111222211122221221211122112212211122222112112221111111111111111111111", "positions_angstrom": [[9.99, 1.163, 5.468], [7.237, 1.027, 11.027], [1.64, 4.01, 15.018], [6.334, 0.602, 7.257], [0.049, 8.535, 9.417], [5.085, 9.675, 14.25], [6.782, 2.556, 11.136], [1.145, 10.303, 11.339], [8.33, 4.993, 7.96], [7.31, 4.896, 9.224], [0.206, 1.332, 9.119], [3.673, 7.565, 9.415], [7.846, 8.962, 10.473], [0.986, 2.371, 10.191], [10.016, 8.405, 7.848], [2.273, 7.023, 7.078], [2.165, 5.665, 6.179], [5.558, 8.133, 13.904], [5.89, 4.426, 8.544], [10.462, 2.546, 6.257], [2.137, 4.033, 8.249], [7.879, 7.685, 6.034], [3.95, 3.213, 11.542], [8.198, 4.75, 6.343], [9.816, 9.944, 7.347], [5.176, 10.099, 6.705], [4.969, 8.501, 6.927], [7.59, 0.715, 6.239], [6.063, 4.064, 13.513], [7.395, 6.205, 10.283], [8.616, 7.689, 7.472], [5.74, 3.537, 15.002], [3.172, 6.867, 12.27], [7.606, 7.63, 11.383], [2.608, 6.528, 8.602], [7.751, 3.651, 10.245], [9.007, 10.452, 6.022], [8.688, 3.988, 15.601], [2.966, 4.117, 10.626], [7.885, 0.005, 9.966], [3.065, 2.003, 12.075], [3.49, 7.952, 6.483], [2.146, 5.536, 14.661], [8.954, 7.059, 12.054], [9.361, 0.688, 9.743], [10.341, 8.968, 13.501], [8.546, 9.016, 5.27], [1.94, 7.856, 12.012], [6.987, 0.029, 8.622], [0.841, 7.789, 7.127], [8.214, 6.169, 5.5], [1.482, 3.083, 5.896], [4.685, 4.131, 12.652], [3.575, 10.1, 14.857], [6.249, 7.796, 6.189], [5.566, 3.624, 7.145], [1.606, 3.98, 9.775], [4.237, 7.418, 13.334], [1.331, 0.229, 8.843], [2.477, 4.132, 6.664], [10.492, 2.224, 7.839], [7.064, 3.057, 12.636], [4.008, 6.809, 10.811], [2.796, 8.891, 9.697], [5.248, 2.671, 10.671], [5.664, 2.043, 7.457], [4.088, 3.887, 6.516], [4.992, 8.235, 8.516], [1.325, 9.484, 9.886], [6.736, 4.058, 6.096], [0.386, 4.89, 10.224], [9.41, 3.754, 5.913], [3.636, 0.334, 21.716], [8.635, 2.388, 16.982], [2.224, 5.59, 22.201], [3.653, 3.177, 17.508], [2.243, 9.049, 19.997], [8.845, 2.092, 23.68], [8.847, 9.088, 23.681], [5.069, 4.624, 19.348], [1.109, 0.341, 21.915], [6.36, 3.842, 21.916], [0.787, 9.092, 23.727], [9.793, 7.244, 14.098], [10.14, 0.34, 23.308], [2.772, 2.078, 20.164], [10.175, 6.117, 19.469], [2.225, 9.09, 22.201], [7.038, 2.004, 20.129], [8.846, 5.592, 23.683], [8.933, 3.515, 18.755], [6.854, 3.858, 19.41], [3.588, 1.035, 15.643], [6.895, 5.41, 13.726], [8.499, 0.695, 18.226], [3.181, 8.924, 15.893], [3.571, 7.516, 19.551], [3.255, 3.885, 19.398], [8.888, 7.335, 21.723], [3.595, 9.088, 23.674], [8.888, 0.336, 21.724], [0.786, 2.091, 23.728], [1.027, 9.148, 17.966], [4.667, 7.261, 17.76], [8.728, 9.75, 16.532], [6.361, 0.343, 21.915], [3.635, 3.838, 21.717], [1.107, 3.84, 21.913], [4.888, 7.34, 23.302], [7.397, 6.612, 17.684], [7.476, 9.092, 22.208], [2.223, 2.092, 22.2], [7.564, 8.924, 20.113], [6.034, 2.091, 23.729], [7.593, 5.56, 20.16], [3.373, 5.895, 15.629], [7.932, 0.956, 15.761], [4.888, 0.34, 23.301], [10.14, 3.84, 23.307], [10.327, 3.402, 14.461], [4.806, 9.151, 19.684], [1.11, 7.34, 21.914], [6.361, 7.342, 21.917], [10.362, 4.267, 19.81], [4.888, 3.84, 23.302], [6.035, 5.59, 23.73], [6.775, 3.408, 17.412], [6.864, 0.073, 19.208], [5.967, 7.446, 15.343], [7.475, 2.092, 22.207], [3.593, 2.089, 23.671], [3.595, 5.592, 23.672], [0.788, 5.589, 23.727], [10.14, 7.34, 23.306], [0.218, 9.929, 16.389], [8.524, 7.242, 19.362], [3.637, 7.336, 21.716], [2.485, 10.238, 13.676], [6.84, 9.369, 17.464], [8.885, 3.839, 21.724], [7.476, 5.591, 22.209], [6.035, 9.093, 23.728], [3.555, 0.272, 19.566], [2.184, 7.512, 17.914], [1.413, 1.564, 11.896], [0.995, 6.661, 14.966], [6.595, 8.041, 12.588], [5.187, 2.131, 16.55], [1.37, 9.255, 12.843], [9.637, 8.619, 18.318], [2.102, 0.38, 18.151], [3.337, 7.334, 16.563], [2.515, 5.585, 13.043], [5.13, 0.974, 18.483], [9.287, 5.022, 11.534], [1.933, 2.125, 16.883], [10.465, 2.239, 16.161], [2.532, 5.673, 20.075], [0.181, 2.247, 12.891], [6.998, 5.195, 15.899], [6.213, 7.801, 17.097], [9.937, 5.11, 13.45], [8.631, 7.992, 15.469], [1.256, 3.604, 18.614]]}, "structure_after_r2SCAN": {"cell_angstrom": [10.5, 10.5, 29.0], "elements": "O O O Si O O Si O O Si Si Si O O Si Si O Si O Si O Si Si Si O O Si O Si O O O Si Si O O Si O O Si O O Si O O O O O O O O O O Si O Si Si O O Si O O O O O O O O Si O O O O Hf Hf O O O O O O O O Hf Hf O O Hf O O O Hf O O O O Hf Hf O O O O Hf O Hf O O O Hf O Hf Hf O O O O O Hf Hf Hf O O O Hf Hf O O Hf O Hf O O O Hf O Hf O O O O Hf O Hf O Al O O Lu Al O O Al O O Lu Lu O O O Lu Al O O O", "tags": "01101111001111000100001000001101110101111011110100001100111001111000101021211221222121121211111111222211122221221211122112212211122222112112221111111111111111111111", "positions_angstrom": [[9.99, 1.163, 5.468], [7.276, 0.921, 10.998], [1.996, 3.954, 14.901], [6.334, 0.602, 7.257], [0.077, 8.52, 9.405], [5.341, 9.588, 14.168], [6.83, 2.456, 11.036], [1.266, 10.267, 11.306], [8.33, 4.993, 7.96], [7.31, 4.896, 9.224], [0.252, 1.296, 9.085], [3.704, 7.547, 9.39], [7.994, 8.88, 10.379], [1.105, 2.289, 10.13], [10.016, 8.405, 7.848], [2.273, 7.023, 7.078], [2.165, 5.665, 6.179], [5.794, 8.053, 13.801], [5.89, 4.426, 8.544], [10.462, 2.546, 6.257], [2.137, 4.033, 8.249], [7.879, 7.685, 6.034], [4.043, 3.172, 11.525], [8.198, 4.75, 6.343], [9.816, 9.944, 7.347], [5.176, 10.099, 6.705], [4.969, 8.501, 6.927], [7.59, 0.715, 6.239], [6.278, 3.963, 13.429], [7.397, 6.177, 10.257], [8.616, 7.689, 7.472], [6.042, 3.389, 14.904], [3.344, 6.839, 12.203], [7.792, 7.539, 11.303], [2.608, 6.528, 8.602], [7.746, 3.568, 10.135], [9.007, 10.452, 6.022], [9.078, 3.723, 15.483], [3.041, 4.054, 10.592], [7.944, -0.064, 9.928], [3.148, 1.983, 12.094], [3.49, 7.952, 6.483], [2.477, 5.469, 14.548], [9.126, 6.907, 11.948], [9.407, 0.661, 9.714], [10.477, 8.908, 13.405], [8.546, 9.016, 5.27], [2.08, 7.797, 11.977], [6.987, 0.029, 8.622], [0.841, 7.789, 7.127], [8.214, 6.169, 5.5], [1.482, 3.083, 5.896], [4.885, 4.067, 12.589], [3.838, 9.943, 14.799], [6.249, 7.796, 6.189], [5.566, 3.624, 7.145], [1.643, 3.934, 9.791], [4.44, 7.4, 13.224], [1.355, 0.177, 8.778], [2.477, 4.132, 6.664], [10.492, 2.224, 7.839], [7.231, 2.954, 12.509], [4.128, 6.773, 10.732], [2.833, 8.872, 9.658], [5.285, 2.563, 10.615], [5.664, 2.043, 7.457], [4.088, 3.887, 6.516], [4.992, 8.235, 8.516], [1.366, 9.457, 9.853], [6.736, 4.058, 6.096], [0.37, 4.74, 10.285], [9.41, 3.754, 5.913], [4.307, 0.016, 21.543], [9.098, 2.085, 16.867], [2.895, 5.272, 22.028], [4.156, 2.926, 17.371], [2.898, 8.726, 19.834], [9.516, 1.774, 23.508], [9.518, 8.77, 23.509], [5.654, 4.365, 19.187], [1.78, 0.023, 21.743], [7.031, 3.524, 21.743], [1.458, 8.774, 23.555], [10.108, 7.109, 13.971], [10.812, 0.022, 23.135], [3.416, 1.761, 19.992], [10.788, 5.816, 19.251], [2.896, 8.772, 22.029], [7.623, 1.692, 19.949], [9.517, 5.274, 23.51], [9.469, 3.233, 18.58], [7.415, 3.566, 19.284], [3.915, 0.868, 15.563], [7.237, 5.238, 13.584], [9.063, 0.382, 18.055], [3.501, 8.75, 15.871], [4.186, 7.201, 19.389], [3.842, 3.598, 19.27], [9.559, 7.017, 21.551], [4.266, 8.77, 23.501], [9.56, 0.018, 21.552], [1.457, 1.774, 23.556], [1.649, 8.845, 17.628], [5.269, 6.994, 17.588], [9.257, 9.516, 16.369], [7.032, 0.025, 21.743], [4.306, 3.52, 21.545], [1.778, 3.522, 21.74], [5.559, 7.022, 23.13], [7.934, 6.328, 17.504], [8.147, 8.774, 22.036], [2.894, 1.774, 22.028], [8.223, 8.618, 19.928], [6.705, 1.773, 23.556], [8.252, 5.248, 19.977], [3.795, 5.771, 15.396], [8.38, 0.694, 15.616], [5.559, 0.022, 23.129], [10.812, 3.522, 23.134], [10.72, 3.271, 14.413], [5.457, 8.879, 19.515], [1.781, 7.022, 21.742], [7.032, 7.024, 21.745], [10.866, 3.984, 19.688], [5.559, 3.522, 23.129], [6.706, 5.272, 23.557], [7.258, 3.111, 17.27], [7.392, -0.255, 19.076], [6.237, 7.343, 15.199], [8.146, 1.774, 22.035], [4.264, 1.771, 23.499], [4.266, 5.274, 23.5], [1.459, 5.272, 23.555], [10.811, 7.022, 23.134], [0.733, 9.697, 16.131], [9.152, 6.957, 19.15], [4.308, 7.018, 21.544], [2.725, 10.065, 13.647], [7.39, 9.106, 17.32], [9.556, 3.521, 21.552], [8.146, 5.273, 22.037], [6.706, 8.775, 23.556], [4.121, -0.055, 19.406], [2.791, 7.18, 17.771], [1.522, 1.52, 11.805], [1.34, 6.61, 14.855], [6.805, 7.974, 12.498], [5.65, 1.84, 16.416], [1.529, 9.202, 12.814], [10.257, 8.298, 18.054], [2.595, 0.083, 18.036], [3.939, 7.127, 16.423], [2.755, 5.511, 12.914], [5.676, 0.672, 18.291], [9.254, 4.782, 11.678], [2.357, 1.886, 16.889], [10.929, 2.044, 16.028], [3.157, 5.39, 19.913], [0.277, 2.202, 12.759], [7.439, 4.901, 15.831], [6.793, 7.56, 16.908], [10.224, 5.007, 13.429], [8.94, 7.71, 15.372], [1.8, 3.27, 18.57]]}, "run_times": ["melt and quench of 2 cells with the learned potential PET-MAD, 64 runs (164 atoms): 1,995 to 9,779 s each on 4 vCPUs (AMD EPYC, Intel Xeon).", "r²SCAN relaxation, 128 runs (164 atoms): 112 to 1,323 s each on 16 vCPUs (AMD EPYC, Intel Xeon).", "HSE06 single point, 4 runs (164 atoms): 465 to 847 s each on 16 vCPUs (AMD EPYC, Intel Xeon)."]}